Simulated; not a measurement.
{"material": "amorphous Si₄₀Al₂₅Ge₂₂B₁₃ oxide", "nominal_atomic_percent": {"Al": 8.9, "B": 4.63, "Ge": 7.83, "O": 64.41, "Si": 14.23}, "how_its_cells_were_made": "The learned potential PET-MAD-S 1.6 cooled 6 melts of about 102 atoms (starting temperature 4100 to 4400 K) at 110 to 120 K/ps, with its pressure corrected to DFT's, to 45% of their starting temperature, and then to 300 K in a few ps. VASP, in r²SCAN+rVV10 without spin, then relaxed each glass's atoms and volume at 0 K. Springs kept the hot anions from pairing. So fast a quench leaves more disorder than a real glass has, and the composition may really crystallise or unmix.", "cell": "Number 1 of 6. One cell's values scatter about the glass's.", "atoms_in_the_cell": {"Al": 9, "B": 5, "Ge": 8, "O": 65, "Si": 14}, "structure": {"method": "A learned potential's quench, last relaxed in r²SCAN+rVV10 by our DFT code.", "cubic_cell_side_angstrom": 11.055, "positions_angstrom": {"Al": [[8.31, 2.75, 0.38], [3.54, 6.37, 4.51], [8.95, 11.05, 7.33], [2.17, 2.8, 10.29], [4.35, 10.06, 8.57], [9.69, 6.97, 0.9], [4.23, 7.73, 2.33], [5.82, 9.64, 0.31], [0.74, 1.56, 7.82]], "B": [[9.58, 2.69, 2.89], [5.97, 5.44, 3.44], [7.65, 5.12, 5.16], [9.8, 6.38, 5.36], [4.54, 8.28, 6.38]], "Ge": [[2.66, 9.3, 4.82], [9.47, 9.77, 2.22], [5.39, 3.57, 1.4], [6.5, 9.81, 3.29], [5.9, 4.05, 7.24], [1.91, 5.68, 8.6], [1.16, 4.84, 5.78], [9.01, 9.42, 10.34]], "O": [[0.36, 8.81, 8.53], [10.71, 10.3, 3.33], [9.34, 7.64, 5.1], [1.18, 0.63, 1.76], [5.53, 6.64, 10.98], [8.05, 1.46, 7.41], [4.51, 2.13, 1.89], [4.33, 7.09, 5.85], [9.5, 10.49, 0.6], [2.38, 5.13, 4.59], [2.31, 10.58, 3.8], [9.35, 3.65, 8.38], [7.35, 7.39, 6.62], [3.06, 7.96, 3.71], [7.32, 8.73, 10.98], [0.42, 0.27, 8.93], [8.71, 2.27, 1.98], [6.94, 4.19, 5.85], [8.12, 6.23, 0.5], [3.45, 3.04, 9.15], [8.51, 9.88, 6.14], [0.28, 5.39, 9.25], [5.29, 0.02, 3.44], [2.51, 1.16, 10.64], [8.99, 5.28, 5.38], [6.07, 0.18, 0.94], [10.5, 1.09, 6.59], [8.02, 10.48, 2.92], [10.91, 5.82, 1.29], [7.22, 7.08, 9.1], [2.14, 7.1, 7.6], [9.92, 7.98, 10.52], [2.32, 1.6, 7.19], [3.15, 5.9, 9.76], [4.04, 9.48, 5.91], [5.49, 5.7, 7.71], [4.13, 4.56, 0.71], [3.32, 7.11, 1.04], [0.21, 3.4, 5.9], [7.01, 5.88, 4.19], [8.79, 10.15, 8.83], [0.08, 6.23, 5.66], [5.2, 8.41, 7.62], [9.42, 8.07, 2.22], [1.57, 9.83, 10.9], [4.76, 9.46, 10.08], [3.59, 10.7, 1.45], [8.39, 1.85, 9.99], [9.95, 3.8, 10.97], [4.84, 6.28, 3.27], [6.73, 8.71, 4.6], [0.67, 2.83, 9.13], [1.36, 8.98, 5.94], [10.66, 3.5, 2.52], [0.78, 1.45, 4.3], [2.06, 4.58, 7.27], [6.74, 3.47, 0.39], [4.61, 2.99, 6.82], [5.6, 8.79, 2.01], [4.54, 0.66, 8.19], [5.96, 4.21, 2.93], [6.77, 3.45, 8.6], [9.43, 2.32, 4.23], [1.42, 3.75, 0.49], [2.55, 9.66, 8.34]], "Si": [[1.16, 10.01, 9.35], [8.1, 2.54, 8.58], [0.04, 4.25, 1.14], [10.55, 3.95, 9.4], [2.22, 0.06, 0.67], [10.67, 2.06, 5.22], [8.03, 8.47, 5.61], [7.07, 7.05, 10.7], [4.87, 0.58, 1.93], [3.73, 2.05, 7.88], [1.55, 8.55, 7.48], [0.93, 0.22, 3.29], [4.0, 6.04, 0.07], [6.31, 7.08, 7.79]]}}, "density": {"method": "The volume that VASP's r²SCAN+rVV10 gave after the learned potential's quench.", "known_error": "It was 4% from the measured density (root mean square) in 45 oxide glasses and dense films.", "g_per_cm3": 2.84}, "thermal_conductivity": {"method": "Calculated by the harmonic theory of Allen and Feldman, in r²SCAN+rVV10 without spin, by our plane-wave PAW DFT code. That relaxed the cell's atoms again at its volume, to 0.003 eV/Å, and found its force constants by perturbation theory, at 500 eV and Γ. They were interpolated to 4×4×4 wavevectors, with the long-ranged forces of the Born charges. A mode's diffusivity sums its couplings to the others by the heat flux, and we gave that sum's delta function a Gaussian's standard deviation of 1.4 meV, which is four spacings of the lower half of the modes. The modes have Bose–Einstein statistics, and the structure is frozen at every temperature. Anharmonicity, the long free paths of sound waves, any electrons' heat and a film's interfaces are left out.", "known_error": "It usually reads low, and it failed its check on films. For about 55 bulk oxide glasses at room temperature, it gave a median 0.8 of the measured value, and 0.65 to 1.1 for eight in ten. About a quarter of those were measured as diffusivities, which we multiplied by our own heat capacities. For 19 oxide and nitride films the median was 0.8 too, but that range was 0.5 to 1.6, and it predicted the changes between one laboratory's films no better than assuming none. In–Zn and In–Ga–Zn oxides read 0.45 to 0.75, and no oxide of Hf or Zr could be checked. Other temperatures are nearly unchecked, and the cold values can be much lower still, as Si₃N₄'s was at 100 K.", "at_300_k_w_per_m_k": 0.715, "along_x_y_and_z_at_300_k_w_per_m_k": [0.675, 0.696, 0.774], "by_temperature_w_per_m_k": {"100 K": 0.398, "150 K": 0.528, "200 K": 0.612, "250 K": 0.671, "300 K": 0.715, "400 K": 0.776, "500 K": 0.814, "600 K": 0.838}}, "dielectric_response": {"method": "Perturbation theory in r²SCAN+rVV10 by our DFT code, on a shifted 2×2×2 mesh, with the ions' part from the harmonic modes at Γ. One soft mode can dominate that part in a cell.", "known_error": "These weren't themselves checked against measurements. In 356 oxide cells both constants were a median 2% above those of a method in VASP, whose static constant erred by about 25% against measured oxides. That one was 1.6 to 1.8 times too high for five of nine films with much La or Zr, and only 0.4 to 0.6 of the four highest measured constants, those of Nb₂O₅, SrTa₂O₆, LaLuO₃ and a bismuth borate.", "electronic_dielectric_constant": 2.46, "static_dielectric_constant": 5.17, "mean_born_charges_e": {"Al": 2.72, "B": 2.22, "Ge": 3.23, "O": -1.63, "Si": 3.19}}, "run_times": ["r²SCAN+rVV10 relaxation, perturbation theory with a field and Allen–Feldman sums in our DFT code (101 atoms): 487 s on 16 vCPUs (AMD EPYC)."]}